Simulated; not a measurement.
{"formula": "IrPS", "space_group": "Pca2_1", "property": "Mössbauer parameters", "of": {"nucleus": "193Ir"}, "method": {"name": "r²SCAN", "program": "dft", "known_error": "These runs use's own PAW data, which differ from the ground state's."}, "notes": ["Spin–orbit coupling is left out, which can move the gradients at and beside Ir. In our tests it moved some heavy elements' by next to nothing, and Bi's in Bi₂Se₃ by over half.", "The remaining notes are on the crystal's structure and ground state.", "The gap in r²SCAN is typically 20 to 30% too narrow, by our tests.", "With spin–orbit coupling a gap in r²SCAN is usually too narrow, so it needn't be nearer the real one than the gap without."], "values": {"sites": {"Ir": {"isomer_shift_mm_per_s": 0.02, "quadrupole_splitting_mm_per_s": -0.61, "Vzz_1e21_V_per_m2": -3.78, "asymmetry": 0.53, "Vzz_axis": "at 51° to its shortest bond (to P)"}}}, "structure": {"cell": {"a": 5.666, "b": 5.691, "c": 5.652}, "sites": [["Ir", "4a", 0.008, 0.2417, 0], ["P", "4a", 0.112, 0.1337, 0.3848], ["S", "4a", 0.1095, 0.642, 0.105]], "relaxed_in": "r²SCAN", "starting_structure": "a calculated one from the Open Quantum Materials Database"}, "ground_state": {"method": "r²SCAN", "program": "dft", "energy_above_hull_meV_per_atom": 0, "magnetic_order": "none"}, "notes_on_the_results": {"notes": ["The parameters are for atoms at rest. Velocities are for the γ ray of 73 keV. The splitting has the sign of eQVzz, for the ground level's tabulated quadrupole moment Q of +751 mb (Stone, IAEA, INDC(NDS)-0833, 2021).", "By Löwdin's projections in the DFT code, Ir's d orbitals hold 7.96 electrons, and dxy + dx²−y² − (dxz + dyz)/2 − dz² is −0.12, with z along the axis of Vzz. These counts move charge from anions to cations, so they compare only between sites with like neighbours, and to about 0.03 electron. A positive imbalance makes Vzz more positive, but uneven p orbitals, which aren't counted, often outweigh it.", "The isomer shift is against Ir metal, from the density at the nucleus by a straight line that is fitted to the measured shifts of 7 sites. So few sites make the known error itself unsure, and five of them are complex ions, which we calculated in salts of our own choice."]}, "run_times": {"this_property": ["r²SCAN single point with electric field gradients (12 atoms, 200 k-points): 28 s on 4 vCPUs (Intel Xeon).", "r²SCAN single point (12 atoms, 200 k-points): 26 s on 4 vCPUs (AMD EPYC).", "Together these used 3.6 vCPU-minutes."]}}